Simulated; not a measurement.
{"formula": "Cs2KUF8", "space_group": "I-4m2", "property": "magnetic ground state among collinear orders", "method": {"name": "r²SCAN+U (U = 1 eV on uranium)", "program": "dft", "known_error": "On oxides and halides of Ce and uranium we have tested it on only two measured magnets, which are too few to give its error."}, "notes": ["The moments are spins alone, and a site's is that within a sphere whose radius is about 0.4 of its atom's shortest bond.", "The values with spin–orbit coupling rest on a further run, with no atom moved and the spins started along c. All the others leave it out. A small change in an actinide's spin doesn't show that the coupling matters little.", "The moments on uranium are the spins alone, without the orbital moment, which opposes the spin and is usually as large or larger. The real moments on uranium, and their order, may be quite different, or they may vanish.", "In our tests on UO₂, CeO₂ and CeF₃, the gap in r²SCAN+U was about 1 to 3 eV too narrow (against the measured gaps in Chen and Kaltsoyannis, J. Phys. Chem. C 126, 11426, 2022; Lukens et al., Chemical Science, 2023; and Itoh et al., Journal of Luminescence, 2009).", "With spin–orbit coupling a gap in r²SCAN+U is usually too narrow, so it needn't be nearer the real one than the gap without."], "caution": "Some of these results are doubtful; see the notes after them.", "values": {"magnetic_order": "ferromagnetic", "kind_of_order_is_decided_in_this_method": false, "net_moment_μB_per_formula_unit": 1.0, "magnetisation_T": 0.047, "site_moments_μB": {"U": 0.87}, "with_spin_orbit": {"sizes_of_spin_moments_μB": {"U": 0.77}, "net_spin_moment_μB_per_formula_unit": 0.9}, "without_it_on_the_same_k_points": {"sizes_of_spin_moments_μB": {"U": 0.87}, "net_spin_moment_μB_per_formula_unit": 1.0}, "list_of_orders": [{"order": "spins opposed in none of the U–U pairs at 6.43 Å and all at 7.51 Å", "energy_meV_per_magnetic_atom": -0.1}, {"order": "parallel spins", "energy_meV_per_magnetic_atom": 0}, {"order": "spins opposed in half of the U–U pairs at 6.43 Å and half at 7.51 Å", "energy_meV_per_magnetic_atom": 0.0}, {"order": "spins opposed in all of the U–U pairs at 6.43 Å and half at 7.51 Å", "energy_meV_per_magnetic_atom": 0.0}]}, "structure": {"cell": {"a": 6.431, "c": 11.947}, "sites": [["Cs", "2a", 0, 0, 0], ["Cs", "2c", 0, 0.5, 0.25], ["K", "2b", 0, 0, 0.5], ["U", "2d", 0, 0.5, 0.75], ["F", "16j", 0.1933, 0.2972, 0.6436]], "relaxed_in": "r²SCAN+U (U = 1 eV on uranium)", "starting_structure": "a calculated one from the Alexandria database"}, "ground_state": {"method": "r²SCAN+U", "program": "dft", "energy_above_hull_meV_per_atom": 23}, "notes_on_the_results": {"notes": ["By their coarse meshes of k-points, the list's energies can be several meV off.", "The lowest orders that were compared lie within 1 meV per magnetic atom of each other, so in this method the crystal would order only below about 10 K, if at all, unless other pairs of spins couple more strongly.", "The magnetic order is undecided, since the lowest states are too close to rank with confidence. One of them has opposed spins and no net moment, and the values are for another.", "This is the lowest state found from five collinear starts. The list's distances and energies, per U, are from rougher runs with fewer k-points, on the structure relaxed from parallel spins. With the full k-points, and relaxed only where that promised a gain, the best other state lies within 0.1 meV per U of it. The list leaves out the state without moments, which lies at +870.", "The electrons with a U may settle in several states, and this is the lowest that a search found in this cell."]}}